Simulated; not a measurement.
{"formula": "CaBi2O4", "space_group": "C2/c", "property": "point defect", "of": {"defect": "Pb on Bi's site", "site": ["Bi", "8f", 0.0844, 0.26, 0.9888]}, "method": {"name": "HSE06 supercell at one k-point, with the atoms held where r²SCAN left them after a search in PBEsol, and corrected for its size", "program": "VASP 6.6.1, with our DFT code for the band gap and the permittivities, and pydefect 0.10.1 for the correction", "known_error": "Only two deep acceptors' levels were checked, which were 0.06 and 0.13 eV deeper than measured; it binds localised holes less deeply than our study in r²SCAN, by up to 2 eV in the widest gaps."}, "notes": ["Spin–orbit coupling is left out, and could move a level in the 6p shell of Pb by half an eV or more, though hardly one in its 6s shell.", "Only the nearest neighbours are listed, so longer bonds may be left out.", "In such a compound of Bi, HSE06's gap may be too wide as well as too narrow, and the levels' depths err with it.", "The remaining notes are on the crystal's structure and ground state.", "With spin–orbit coupling a gap in r²SCAN is usually too narrow, so it needn't be nearer the real one than the gap without."], "caution": "Some of these results are doubtful; see the notes after them.", "structure": {"cell": {"a": 16.814, "b": 11.64, "c": 12.342, "beta": 125.02}, "sites": [["Ca", "8f", 0.0469, 0.1007, 0.4188], ["Ca", "8f", 0.2066, 0.2129, 0.3365], ["Bi", "8f", 0.0624, 0.4065, 0.4395], ["Bi", "8f", 0.0844, 0.26, 0.9888], ["Bi", "8f", 0.1472, 0.0976, 0.7683], ["Bi", "8f", 0.1911, 0.4618, 0.7844], ["O", "8f", 0.004, 0.1069, 0.9242], ["O", "8f", 0.0597, 0.3657, 0.6054], ["O", "8f", 0.0644, 0.2834, 0.1392], ["O", "8f", 0.1019, 0.062, 0.2844], ["O", "8f", 0.1452, 0.2722, 0.4532], ["O", "8f", 0.1873, 0.0826, 0.6356], ["O", "8f", 0.2002, 0.4899, 0.6216], ["O", "8f", 0.2239, 0.1844, 0.1595]], "relaxed_in": "r²SCAN", "starting_structure": "a calculated one from the Materials Project"}, "values": {"host_band_gap_eV": 3.67, "stable_charges": [1, -1], "further_charges_may_be_stable": true, "transition_levels": [{"charges": "+1/-1", "above_valence_band_eV": 0.98, "below_conduction_band_eV": 2.69}]}, "ground_state": {"method": "r²SCAN", "program": "our DFT code", "energy_above_hull_meV_per_atom": 0, "magnetic_order": "none"}, "notes_on_the_results": {"notes": ["Charges from +1 to −1 were calculated, in a supercell of 56 atoms whose images lie 10.2 Å apart. There, at one mean-value k-point, away from Γ, VASP relaxed nine defect structures with PBEsol, and then, with r²SCAN, the best at each charge that the defect held. A relaxation stops, often at its first step in the second functional, once it is predicted to gain under 4 meV more in the first or 8 meV in the second, and that gain is counted. One that runs out of steps may have up to 50 meV left. The size correction (after Kumagai and Oba) uses a static permittivity of 8 to 23 by axis. Of three sites it is on the one that is lowest at a charge of −1, by 0.26 and 0.27 eV in PBEsol. Its other charges were started only there, and on another site its levels may differ. Of the four sites that Bi has, only three were calculated.", "VASP then ran HSE06 on four of the defect's structures and on the perfect cell, with the atoms held. Those are the states that were stable in r²SCAN or might become so, and the hybrid hasn't tested any other charge. The valence-band top is the perfect cell's highest level, moved by r²SCAN's step from its k-point to the true top, and the gap of 3.7 eV is HSE06's by our DFT code. These values leave out spin–orbit coupling, which narrows the ground state's gap by 0.12 eV.", "As the Fermi level rises through the gap, the defect's charge goes from +1 to −1. (+1/−1) lies 0.98 eV above the valence-band top and 2.69 eV below the conduction-band bottom. It takes more than one electron at once, but there the charge 0 lies 0.05 eV higher, so near that a negative U isn't shown.", "Counting from the valence-band top, the study from r²SCAN's energies, in the same gap, has (+1/0) unsettled at 0.82 eV; (0/−1) at 1.00 eV. That study's energy at a charge of 0 isn't plain r²SCAN's, whose self-interaction tends to spread a carrier. The trapped hole's energy is taken from its orbital, as calculated in the same structure without that carrier.", "At a charge of −1, it has 4 O at 2.23 to 2.50 Å, where Bi had 4 O at 2.09 to 2.35 Å. At a charge of +1, it has 5 O at 2.09 to 2.30 Å, where Bi had 4 O at 2.09 to 2.35 Å, and lies 0.5 Å off the site, and one O atom has moved 0.8 Å towards the defect's site.", "With self-interaction taken out, the study in r²SCAN traps a hole 1.00 eV from the valence-band top, at a charge of 0. Methods can differ by half an eV or more on such a carrier, even on one structure.", "The remaining notes are on the crystal's structure and ground state.", "Learned potentials relaxed some other structures of this formula and put them higher, and DFT didn't calculate them, so one may still be lower.", "The ground state's band edges weren't searched for again with spin–orbit coupling, so its gap with that may be too wide.", "Without spin–orbit coupling, a wide gap in r²SCAN of an oxide of Bi is typically within about 10% of the measured edge of absorption."]}, "run_times": {"this_property": ["Our DFT code, r²SCAN single point (56 atoms, 12 k-points): 10 s on 16 vCPUs (AMD EPYC).", "Our DFT code, HSE06 single point with band energies (56 atoms, 9 k-points, bands at 1 k-point): 4.9 min on 32 vCPUs (AMD EPYC).", "Our DFT code, r²SCAN single point with band energies (56 atoms, 3×3×3 k-mesh, bands at 4 k-points): 23 s on 16 vCPUs (AMD EPYC).", "Our DFT code, r²SCAN DFPT Γ-point phonons, permittivity and Born charges with their ground state (56 atoms, 12 k-points, further k-points of its own for the field's response): 6.2 min on 16 vCPUs (AMD EPYC).", "pydefect, finite-size charge corrections, 19 runs: 2 to 4 s each on 4 vCPUs, summing to 52 s.", "Its runs, timed or not, include those on the perfect crystal, and the semilocal search for the defect's structures."]}}